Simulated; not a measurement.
{"formula": "EuPd2Si2", "space_group": "I4/mmm", "property": "the optical frequencies, with the atoms that move in each", "method": {"name": "lattice dynamics at Γ, starting from the crystal as relaxed in vdW-DF2", "program": "VASP 6.6.1", "run_in": "vdW-DF2", "as_run": ["VASP calculated the vibrations at Γ from displacements in vdW-DF2, for the relaxed crystal, in its magnetic order and averaged over that order's domains."], "in_general": "The harmonic frequencies at the zone centre of the primitive cell are calculated in the ground state's own method and magnetic order, for a metal or an insulator. They leave out the longitudinal shift, anharmonicity and the rest of the zone, so they can't show that a crystal is stable. Against 15 or more crystals' measurements, r²SCAN's and HSE06's highest frequency was typically 2 or 3% off, more if soft. Our DFT code gives the force constants, or VASP the forces on displaced atoms, from which our own scripts take them. The scripts impose the crystal's symmetry and the acoustic sum rule, and find the modes."}, "notes": ["VASP calculated the vibrations at Γ from displacements in vdW-DF2, for the relaxed crystal, in its magnetic order and averaged over that order's domains."], "structure": {"cell": {"a": 4.437, "c": 10.005}, "sites": [["Eu", "2a", 0, 0, 0], ["Pd", "4d", 0, 0.5, 0.25], ["Si", "4e", 0, 0, 0.3784]], "relaxed_in": "vdW-DF2", "starting_structure": "a calculated one from the Materials Project"}, "values": {"lowest_optical_vibration_at_Γ_in_cm⁻¹": 79, "highest_vibration_at_Γ_without_the_longitudinal_shift_in_cm⁻¹": 312}, "notes_on_the_results": {"notes": ["Optical vibrations at Γ in cm⁻¹, each with the element that has the largest share of its kinetic energy: 79 (×2, 92% Pd), 89 (100% Pd), 90 (×2, 62% Eu), 113 (64% Eu), 210 (81% Si), 222 (×2, 86% Si), 241 (×2, 92% Si), 312 (100% Si).", "Each element's frequency in cm⁻¹, if one of its atoms moved in every primitive cell, all in step, with the other atoms held, as a root mean square over sites and directions: Eu 82, Pd 99 and Si 233. The root mean square of all the frequencies at Γ, with the three acoustic ones as zero, is 164 cm⁻¹."]}, "run_times": {"this_calculation": ["VASP, vdW-DF2 forces in one displaced cell for Γ phonons, 7 runs (10 atoms, 432 k-points, spin-polarised): 8.7 to 48 min each on 16 vCPUs, summing to 3.0 h."]}}